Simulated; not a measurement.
{"formula": "BaCoPuSe3", "space_group": "Cmcm", "property": "relaxed structure and formation energy", "method": {"name": "r²SCAN+rVV10", "program": "dft", "known_error": "On compounds of Pa to Cm in our tests, with or without rVV10, it missed over 50 measured formation enthalpies by 0.07 to 0.08 eV per atom and 147 volumes by 2.2% on average."}, "notes": ["A learned potential took the relaxation's first steps, and DFT finished it. No distortion of lower symmetry was looked for, except any that an order of spins or orbitals brings, so the crystal may be unstable against one.", "The hull is built from a list of measured and predicted phases of these elements, in the same method. Most of those were relaxed by a learned potential and then loosely by DFT, which in a few left the potential's cell as it was.", "In our tests the cohesive energies of 22 transition metals missed by 0.4 eV per atom on average, and a compound carries its elements' errors in proportion.", "In our tests the cohesive energies of Th to Cm missed by up to 1 eV per atom.", "The density takes Pu's mass number as 244.", "A label such as Se1 counts that element's sites, in the structure's order.", "Our list of phases has no other structure of this formula, so none was compared.", "A partly filled 5f shell has several states in r²SCAN, and a calculation can end in one that is up to 0.1 eV per atom above the lowest, with another gap and another ranking of the magnetic orders. In our tests, r²SCAN's volumes for metals with moments on plutonium ran from 6% too small to 10% too large.", "The moments on plutonium are the spins alone, without the orbital moment, which opposes the spin and is usually as large or larger. The real moments on plutonium, and their order, may be quite different, and in many such metals they vanish. With five 5f electrons plutonium's real moment is about 1 μB at most, and with six it is zero, so a larger spin here doesn't mean a larger real moment.", "Plutonium has no stable isotope, so this crystal is radioactive.", "r²SCAN+rVV10 can give a metal moments that are too large, or that the real one lacks, and can choose the wrong order.", "r²SCAN puts the magnetic metals Cr, Fe and Co too low in energy beside many of their compounds, so this crystal's energy above the hull may be too high."], "caution": "Some of these results are doubtful; see the notes after them.", "structure": {"cell": {"a": 4.234, "b": 13.937, "c": 10.706}, "sites": [["Ba", "4c", 0, 0.2487, 0.25], ["Co", "4c", 0, 0.5206, 0.25], ["Pu", "4a", 0, 0, 0], ["Se", "4c", 0, 0.9277, 0.25], ["Se", "8f", 0, 0.366, 0.5677]], "relaxed_in": "r²SCAN+rVV10", "before_relaxation": {"source": "a calculated one from the Alexandria database", "space_group": "Cmcm", "cell": {"a": 4.149, "b": 14.155, "c": 10.678}, "sites": [["Ba", "4c", 0, 0.2557, 0.25], ["Co", "4c", 0, 0.5274, 0.25], ["Pu", "4a", 0, 0, 0], ["Se", "4c", 0, 0.9341, 0.25], ["Se", "8f", 0, 0.3677, 0.569]]}}, "values": {"formation_energy_eV_per_atom": -1.624, "energy_above_hull_meV_per_atom": 35, "cohesive_energy_eV_per_atom": 4.8, "band_gap_eV": 0.0, "states_at_fermi_level_per_eV_per_atom": 0.04, "unenhanced_sommerfeld_coefficient_mJ_per_K2_per_mol_of_atoms": 0.09, "density_g_per_cm3": 7.12, "volume_Å3_per_atom": 26.32, "magnetic_order": "ferrimagnetic", "kind_of_order_is_decided_in_this_method": null, "net_moment_μB_per_formula_unit": 3.0, "formation_energy_with_spin_orbit_eV_per_atom": -1.608, "band_gap_with_spin_orbit_eV": 0.0, "states_at_fermi_level_with_spin_orbit_per_eV_per_atom": null, "dimensions_of_bonding": 3, "is_polar": false, "nearest_neighbours_Å": {"Co–Se": 2.48, "Pu–Se": 2.86, "Ba–Se": 3.27}, "neighbours": {"Ba": "8 Se (2 at 3.27, 4 at 3.29 and 2 at 3.77 Å) and 3 Co (1 at 3.79 and 2 at 3.82 Å) [1 more Se at 4.47 Å]", "Co": "4 Se (2 at 2.48 and 2 at 2.51 Å) [CoSe₄ tetrahedron, angles 102 to 117°]", "Pu": "6 Se (2 at 2.86 and 4 at 2.91 Å) [PuSe₆ octahedron, angles 87 to 93°]", "Se1": "2 Co at 2.48 Å (117° apart), 2 Pu at 2.86 Å and 2 Ba at 3.27 Å", "Se2": "1 Co at 2.51 Å, 2 Pu at 2.91 Å and 3 Ba (2 at 3.29 and 1 at 3.77 Å)"}, "shortest_distances_of_other_pairs_Å": {"Co–Pu": 3.42}, "lowest_mixture_of_other_formulas": [{"formula": "BaPu2Se4", "space_group": "Pnma", "share_of_atoms": 0.583, "formation_energy_eV_per_atom": -2.074, "structure_is_by_analogy": true}, {"formula": "BaSe", "space_group": "Fm-3m", "share_of_atoms": 0.167, "formation_energy_eV_per_atom": -2.395, "structure_is_from": "the Materials Project"}, {"formula": "Co3Se4", "space_group": "Fd-3m", "share_of_atoms": 0.146, "formation_energy_eV_per_atom": -0.346, "structure_is_from": "the Materials Project"}, {"formula": "Co", "share_of_atoms": 0.104}], "energy_above_that_mixture_meV_per_atom": 35}, "notes_on_the_results": {"notes": ["The values with spin–orbit coupling rest on a further run, with no atom moved and the spins started along c. All the others leave it out. With Pa to Cm we haven't tested the coupling's effect on the formation energy against measurement, and it can differ much between functionals and between programs. The states vary steeply with energy near the Fermi level, so their average can be far from the density at that level itself.", "The states at the Fermi level are averaged over about 0.1 eV. Its bands overlap so little that this average may be what gives it most of them, so they and the Sommerfeld coefficient are only rough.", "Through its 8 Se, Ba shares faces with 2 Ba, edges with 4 Ba, 3 Co and 6 Pu, and corners with 4 Co and 4 Pu. Through its 4 Se, Co shares edges with 3 Ba and 4 Pu, and corners with 4 Ba and 2 Co (Co–Se–Co 117°). Through its 6 Se, Pu shares edges with 6 Ba, 4 Co and 2 Pu, and corners with 4 Ba and 2 Pu (Pu–Se–Pu 139°).", "The formation energy is relative to bcc Ba, ferromagnetic fcc Co (lower in r²SCAN+rVV10 than its usual form), distorted δ-Pu (not its usual form, antiferromagnetic in r²SCAN+rVV10, unlike the real metal) and trigonal Se.", "Any gap is under 0.05 eV, as the valence and conduction bands touch or nearly do. They are at most 0.01 eV apart. DFT can miss strong correlation in the 5f bands of plutonium, so the real states at the Fermi level may be quite different.", "With spin–orbit coupling any gap is at most 0.02 eV.", "Its bands, in r²SCAN+rVV10, touch or overlap only slightly, and that functional can close a real gap."]}, "run_times": {"relaxation_and_ground_state": ["The learned potential PET-OMat, first guess at the structure, which DFT may not use (12 atoms): 10 s on 4 vCPUs (Intel Xeon).", "r²SCAN+rVV10 single point (12 atoms, 48 k-points, spin-polarised): 3.0 min on 4 vCPUs (Intel Xeon).", "r²SCAN+rVV10 single point, 23 runs (spin-polarised): from 31 s (12 atoms, 162 k-points, light settings) to 11 min (24 atoms, 144 k-points) on 16 vCPUs, summing to 57 min.", "r²SCAN+rVV10 relaxation, 3 runs (spin-polarised): from 4.5 min (12 atoms, 144 k-points, 7 steps) to 21 min (24 atoms, 36 k-points, 5 steps) on 16 vCPUs (Intel Xeon), summing to 31 min.", "r²SCAN+rVV10 single point with band energies, 4 runs (12 atoms, 288 k-points, spin-polarised): from 54 s (bands at 4 k-points) to 3.1 min (bands at 151 k-points) on 16 vCPUs, summing to 9.2 min.", "r²SCAN+rVV10 single point with density of states (12 atoms, 81 k-points, 648-point k-mesh for the density of states, spin-polarised): 1.7 min on 16 vCPUs (Intel Xeon).", "r²SCAN+rVV10+SOC single point with density of states (12 atoms, 81 k-points, 648-point k-mesh for the density of states): 15 min on 16 vCPUs (Intel Xeon).", "r²SCAN+rVV10+SOC single point with band energies (12 atoms, 81 k-points, bands at 18 k-points): 8.1 min on 16 vCPUs (Intel Xeon).", "Together these used 32 vCPU-hours."]}}